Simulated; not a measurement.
{"formula": "Rb3Bi", "space_group": "P6_3/mmc", "property": "spin–orbit splittings at the band edges", "method": {"name": "r²SCAN with spin–orbit coupling", "program": "dft", "known_error": "In our tests on 11 semiconductors with no atom heavier than tellurium, r²SCAN's split-off energies were typically 5% under the measured ones (in Carrier and Wei, arXiv:cond-mat/0403409), while its gaps are usually too narrow, and its spin splittings have had only one test against measurement (Sakano et al., arXiv:1205.3005)."}, "notes": ["The bands, and so the gap, were made self-consistent with spin–orbit coupling, with no atom moved.", "The remaining notes are on the crystal's structure and ground state.", "Without spin–orbit coupling, the gap in r²SCAN+rVV10 of a compound of Pb, Bi or Po can be far wider than the real one, as it is in PbTe and Bi₂Te₃.", "With spin–orbit coupling a gap in r²SCAN+rVV10 is usually too narrow, so it needn't be nearer the real one than the gap without."], "structure": {"cell": {"a": 6.407, "c": 11.307}, "sites": [["Rb", "2b", 0, 0, 0.25], ["Rb", "4f", "1/3", "2/3", 0.5833], ["Bi", "2c", "1/3", "2/3", 0.25]], "relaxed_in": "r²SCAN+rVV10", "starting_structure": "a calculated one from the Materials Project"}, "values": {"r²SCAN_gap_without_the_coupling_eV": 0.21, "r²SCAN_gap_with_the_coupling_eV": 0.0}, "ground_state": {"method": "r²SCAN+rVV10", "program": "dft", "energy_above_hull_meV_per_atom": 0, "magnetic_order": "none"}, "notes_on_the_results": {"notes": ["With the coupling any gap is under 0.05 eV in this functional, so there are no band edges to tell of."]}, "run_times": {"this_property": ["r²SCAN single point, 2 runs (8 atoms): 11 s (32 k-points) and 15 s (144 k-points) on 4 vCPUs (AMD EPYC).", "r²SCAN single point with band energies, 2 runs (8 atoms, 75 k-points): 17 s (bands at 39 k-points) and 20 s (bands at 56 k-points) on 4 vCPUs (AMD EPYC).", "r²SCAN+SOC single point with band energies (8 atoms, 75 k-points, with a search for the band edges over many further k-points): 10 s on 16 vCPUs (AMD EPYC).", "Together these used 6.9 vCPU-minutes."]}}